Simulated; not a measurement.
{"formula": "C3H7O8Yb", "space_group": "P-1", "property": "effective masses", "method": {"name": "r²SCAN+rVV10 without spin–orbit coupling or phonons, as the bare bands' conductivity masses, averaged over each edge's carriers at 300 K", "program": "The DFT code and BoltzTraP2 26.3.1"}, "notes": ["A carrier's mass is the harmonic mean over directions.", "The distance to the next band is the least at one k-point, among the states within 0.1 eV of the edge.", "A density-of-states mass is that of one band with both spins which would hold as many carriers.", "Spin–orbit coupling on its heavy atoms can change the masses markedly.", "The moments are held in their order, which a real crystal may have lost at 300 K. Another order, even of nearly the same energy, can halve or double a heavy mass.", "Values are capped at 50 mₑ. A heavier mass is only rough, and the interpolation's noise can make it far too light.", "Coordinates of k are in the reciprocal axes of the conventional cell.", "The remaining notes are on the crystal's structure and ground state.", "r²SCAN binds trivalent Yb too weakly, by about 0.6 eV for each Yb atom beyond its usual error, and divalent YbCl₂ by 0.4, in our tests against measurement. It also puts Yb's filled 4f levels too high, which narrows the gap of a compound of divalent Yb or closes it.", "Beside the open 4f shell of trivalent Ce, Eu or Yb, the gap in r²SCAN+rVV10 usually opens at the 4f levels, and was 4 to 8 times too narrow in our tests on five oxides.", "With spin–orbit coupling a gap in r²SCAN+rVV10 is usually too narrow, so it needn't be nearer the real one than the gap without.", "r²SCAN+rVV10 can choose the wrong magnetic order, or give one to a crystal that really has none."], "caution": "Some of these results are doubtful; see the notes after them.", "structure": {"cell": {"a": 6.468, "b": 6.404, "c": 9.266, "alpha": 72.61, "beta": 87.35, "gamma": 81.76}, "sites": [["Yb", "2i", 0.2453, 0.2473, 0.25], ["H", "2i", 0.0934, 0.7002, 0.0748], ["H", "2i", 0.0975, 0.203, 0.5521], ["H", "2i", 0.236, 0.8687, 0.7892], ["H", "2i", 0.3012, 0.6179, 0.4358], ["H", "2i", 0.3043, 0.2176, 0.8398], ["H", "2i", 0.3432, 0.6755, 0.0757], ["H", "2i", 0.3438, 0.208, 0.5619], ["C", "2i", 0.2582, 0.7279, 0.7419], ["C", "2i", 0.2834, 0.7951, 0.3765], ["C", "2i", 0.2941, 0.214, 0.9589], ["O", "2i", 0.0997, 0.6415, 0.7299], ["O", "2i", 0.1043, 0.9067, 0.3584], ["O", "2i", 0.1232, 0.1901, 0.0301], ["O", "2i", 0.2197, 0.612, 0.1289], ["O", "2i", 0.2233, 0.2501, 0.4927], ["O", "2i", 0.4395, 0.6642, 0.7038], ["O", "2i", 0.4428, 0.89, 0.3282], ["O", "2i", 0.4523, 0.2367, 0.0242]], "relaxed_in": "r²SCAN+rVV10", "starting_structure": "a calculated one from the Materials Project"}, "values": {"electron_mass_mₑ": "over 50", "electron_masses_by_direction_mₑ": {"at 2° from a": "over 50", "at 9° from the normal to the ac plane": "over 50", "at 9° from c": "over 50"}, "electron_density_of_states_mass_mₑ": 20, "effective_density_of_conduction_states_at_300_K_per_cm3": 2.2e+21, "conduction_bottom_at": "zone-boundary point k = (0.5, 0.5, 0.5)", "distance_to_the_next_conduction_band_of_its_spin_eV": 0.0, "distance_to_the_conduction_bottom_of_the_other_spin_eV": 4.12, "hole_mass_mₑ": 47, "hole_masses_by_direction_mₑ": {"at 13° from the normal to the bc plane": 33, "at 14° from [01−1]": 44, "at 19° from [011]": "over 50"}, "hole_density_of_states_mass_mₑ": 17, "effective_density_of_valence_states_at_300_K_per_cm3": 1.7e+21, "valence_top_at": "near k = (0.05, −0.23, 0)", "distance_to_the_next_valence_band_of_its_spin_eV": 0.0, "distance_to_the_valence_top_of_the_other_spin_eV": 0.26}, "ground_state": {"method": "r²SCAN+rVV10", "program": "dft", "energy_above_hull_meV_per_atom": 82, "magnetic_order": "ferromagnetic", "kind_of_order_is_decided_in_this_method": false}, "notes_on_the_results": {"notes": ["Electrons, whose edge lies at the zone-boundary point k = (0.5, 0.5, 0.5): 66 mₑ at 2° from a, 410 at 9° from the normal to the ac plane and 560 at 9° from c, with a harmonic mean of 160. Their density-of-states mass, that of one band with both spins which would hold as many carriers as all their valleys do, is 20.0 mₑ. At the edge's own wavevector, the next band of its spin lies 0.02 eV higher. Among the states within 0.1 eV of the edge, that vertical distance falls to zero. The other spin's edge lies about 4.12 eV higher.", "Holes, whose edge lies at a point near k = (0.05, −0.23, 0): 32.7 mₑ at 13° from the normal to the bc plane, 43.6 at 14° from [01−1] and 91 at 19° from [011], with a harmonic mean of 46.5. Their density-of-states mass, that of one band with both spins which would hold as many carriers as all their valleys do, is 16.9 mₑ. At the edge's own wavevector, the next band of its spin lies 0.05 eV lower. Among the states within 0.1 eV of the edge, that vertical distance falls to zero. The other spin's edge lies about 0.26 eV lower.", "HSE06 puts the valence top at zone-boundary point k = (0.5, 0, 0.5), so the holes' masses may differ from these.", "The gap of these bands, 1.01 eV, is well under HSE06's, 4.78, so their edges may be other states than the real ones, or have other shapes.", "The interpolation failed our checks on a uniform k-mesh of 168 points, so these masses are from one of 432, with any finer points near the band edges.", "The remaining notes are on the crystal's structure and ground state.", "The magnetic order is undecided, since the lowest states are too close to rank with confidence."], "on_the_method": {"known_error": "We have no test on magnets or on bands as narrow as its electrons' and holes', whose masses depend strongly on the functional, and whose real carriers often hop as small polarons."}}, "run_times": {"this_property": ["r²SCAN+rVV10 single point with band energies, 11 runs (38 atoms, 144 k-points, spin-polarised): from 2.8 min (bands at 85 k-points) to 5.2 min (bands at 320 k-points) on 16 vCPUs, summing to 41 min.", "BoltzTraP2, band interpolation and Boltzmann transport, 2 runs (38 atoms, 12 bands): 7 s (865 irreducible k-points) and 9 s (92 irreducible k-points) on 4 vCPUs (Intel Xeon).", "Together these used 11 vCPU-hours."]}}